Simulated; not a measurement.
{"formula": "LiAl(CN2)2", "space_group": "Pbcn", "property": "Bader charges", "method": {"name": "r²SCAN, with Bader's analysis of the density", "program": "our DFT code", "known_error": "In our tests on over 100 crystals, our DFT code's and VASP's mean charges of an element differed by 0.01 e in the median, and by about 0.3 e at most, in perchlorates, where our DFT code's match a calculation with all the electrons."}, "notes": ["Sites are numbered by element in the order of the structure's list, and are given only where an element's atoms differ by 0.05 e or more.", "A Bader charge is not an oxidation state: in a salt it's usually smaller, and in an alloy it also counts how the atoms share the space.", "Our own script averages the atoms' charges, and gives any maximum of the density on a bond between two like atoms of a non-metal or metalloid to those atoms.", "The remaining notes are on the crystal's structure and ground state.", "The gap in r²SCAN is typically 20 to 30% too narrow, by our tests."], "structure": {"cell": {"a": 9.17, "b": 6.406, "c": 5.381}, "sites": [["Li", "4c", 0, 0.1177, 0.25], ["Al", "4c", 0, 0.6216, 0.25], ["C", "8d", 0.2464, 0.3697, 0.088], ["N", "8d", 0.1138, 0.3986, 0.0659], ["N", "8d", 0.1238, 0.1549, 0.6081]], "relaxed_in": "r²SCAN", "starting_structure": "a calculated one from the Materials Project"}, "values": {"mean_charges_e": {"Li": 0.91, "Al": 2.56, "C": 1.82, "N": -1.78}, "charges_of_unlike_sites_e": {"N1": -1.83, "N2": -1.73}, "mean_basin_volumes_Å3": {"Li": 3.3, "Al": 3.5, "C": 5.7, "N": 15.2}}, "ground_state": {"method": "r²SCAN", "program": "our DFT code", "energy_above_hull_meV_per_atom": 0, "magnetic_order": "none"}, "run_times": {"this_property": ["Our DFT code, r²SCAN single point with Bader charges (32 atoms, 120 k-points): 10 s on 16 vCPUs (AMD EPYC)."]}}